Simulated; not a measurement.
{"formula": "KZnSb", "space_group": "P6_3/mmc", "property": "lattice thermal conductivity", "of": {"temperature_K": 600}, "method": {"name": "the phonons' Boltzmann equation with three-phonon, four-phonon and isotope scattering, and wave-like tunnelling between branches, on forces from r²SCAN+rVV10", "program": "The DFT code, phono3py 4.13 and FourPhonon 1.3, with our own scripts for the force constants", "known_error": "In our tests near 300 K, some in PBEsol, crystals that were too anharmonic for this method or had imaginary modes came out at 0.3 to 4 times the measured value."}, "notes": ["Wavevectors q are in the reciprocal axes of the conventional cell.", "The values leave out spin–orbit coupling.", "The remaining notes are on the crystal's structure and ground state.", "Without spin–orbit coupling, a narrow gap in r²SCAN+rVV10 of a compound of Sb, Te, Hg or Tl can be too wide as well as too narrow.", "With spin–orbit coupling a gap in r²SCAN+rVV10 is usually too narrow, so it needn't be nearer the real one than the gap without."], "caution": "Some of these results are doubtful; see the notes after them.", "structure": {"cell": {"a": 4.507, "c": 10.37}, "sites": [["K", "2a", 0, 0, 0], ["Zn", "2c", "1/3", "2/3", 0.25], ["Sb", "2d", "1/3", "2/3", 0.75]], "relaxed_in": "r²SCAN+rVV10", "starting_structure": "a measured one from the Crystallography Open Database"}, "values": {"conductivity_W_per_m_K": null}, "ground_state": {"method": "r²SCAN+rVV10", "program": "dft", "energy_above_hull_meV_per_atom": 0, "magnetic_order": "none"}, "notes_on_the_results": {"notes": ["The conductivity isn't settled, since in displacements as large as thermal motion's at 600 K the cubic forces are 30.4% of the harmonic ones, and we trust force constants of the lattice at rest only up to 30%. Its phonons' widths are on average 5.7% of their frequencies. The fitted force constants give no imaginary phonon.", "The solution itself came to 1.40 W/(m K), as a mean over directions. That and the figures below may be far off, and count as no values. In our tests, crystals that were too anharmonic mostly came out at 0.4 to 0.9 times their measured conductivities, but CuI at 4 times. The force constants were fitted to the forces in 92 randomly displaced supercells, with Born charges found by perturbation theory with r²SCAN.", "By direction, the solution came to 1.87 W/(m K) in the plane of a and b, and 0.48 along c.", "The heat capacity is 1.35 MJ/(m³ K). In displacements as large as classical thermal motion's, the cubic forces are 30% of the harmonic ones. The strongest bonds set that figure, which says little of a loosely held atom. Over all the modes, most of which carry little heat, the phonons' widths are on average 5.7% of their frequencies, and would be 3.4% without four-phonon scattering. Four-phonon collisions make 26% of the scattering of those that carry the heat.", "Half of the heat is carried by phonons below 48 cm⁻¹, and nine tenths below 106, in a spectrum that reaches 228 and whose widest gap runs from 151 to 178. Half is carried by free paths of over 11 nm, in modes that hold 1.5% of the heat capacity. Half is carried by phonons that are faster than 2.3 km/s, and half by those that live longer than 4.6 ps. These medians follow whichever modes still carry the heat, so more scattering can raise them. Those figures are of the mean over directions. In the worst one, half of the heat is carried by modes that hold 0.28% of the heat capacity, and the carriers' velocities have a median component that way of 1.5 km/s, and their lifetimes a median of 7.1 ps. In the best, those are 1.1%, 1.8 km/s and 4.5 ps.", "By frequency, in steps of 20 cm⁻¹ from zero, the shares of the heat are 11, 26, 25, 21, 6, 5 and 3%, with 4% above 140. By branch, counted from the lowest at each wavevector, the first 6 carry 7, 18, 31, 11, 10 and 5%, and the other 12 together 17%.", "These are the 8 modes with the largest shares of the heat on this mesh of 2,023 wavevectors, each with its number of equivalent wavevectors, its frequency, speed and lifetime, and their joint share: branch 3 at q = (1/17, 0, 0), ×6, 24 cm⁻¹, 4.8 km/s, 41 ps, 8.6%; branch 2 at q = (1/17, 0, 0), ×6, 13 cm⁻¹, 2.6 km/s, 70 ps, 4.4%; branch 3 at q = (1/17, 0, 1/7), ×12, 26 cm⁻¹, 4.4 km/s, 12 ps, 3.5%; branch 3 at q = (1/17, 1/17, 1/7), ×12, 42 cm⁻¹, 4.2 km/s, 9.0 ps, 2.0%; branch 3 at q = (0, 0, 1/7), ×2, 13 cm⁻¹, 2.7 km/s, 83 ps, 1.9%; branch 5 at q = (2/17, 1/17, 1/7), ×24, 62 cm⁻¹, 4.0 km/s, 4.8 ps, 1.7%; branch 3 at q = (1/17, 1/17, 0), ×6, 41 cm⁻¹, 4.4 km/s, 12 ps, 1.6%; branch 4 at q = (2/17, 0, 1/7), ×12, 48 cm⁻¹, 4.4 km/s, 6.6 ps, 1.6%. The modes nearest Γ also stand for the longer waves that the mesh misses, so their shares, and those of the lowest frequencies, depend on the mesh. The four-phonon rates are sampled at random, so the lifetime and share of a mode that is scattered mostly that way can be far off.", "It would be 44% higher without four-phonon scattering, 1% higher with one isotope of each element, and 2% lower by relaxation times, which treat every collision as resisting the flow. Tunnelling between modes gives 6% of it, or 0.08 W/(m K), which is left out of the shares of the heat above. Our own correction for the longest sound waves, which phono3py's mesh samples poorly, gives 9% of the conductivity. In grains of 100 nm, whose walls scatter every phonon, it is 1.11 W/(m K), or 79% as much. That includes 0.08 W/(m K) of tunnelling, which was calculated again with the walls' scattering added to the modes' widths. Of the heat in those grains, tunnelling aside, half is carried below 58 cm⁻¹ and nine tenths below 113, and the lowest three branches carry 48%. With tunnelling, the conductivity within such a grain is 1.49 W/(m K) along a, 1.49 along b and 0.36 along c. Tunnelling isn't calculated again for the mean values without four-phonon scattering and with one isotope of each element, but is held at 0.08 W/(m K).", "By the fitted force constants, the lowest optical mode at Γ is 42 cm⁻¹, moving the atoms mostly perpendicular to c, with 64% of its kinetic energy on Sb and 36% on Zn; and the lowest mode of the waves that double the cell, at A, is 28 cm⁻¹, moving the atoms mostly perpendicular to c, with 58% of its kinetic energy on Sb, 31% on Zn and 11% on K. Under 40 cm⁻¹ the fit can be off by tens of cm⁻¹, and can hide a weak instability. A mode can be low because its atoms are heavy, so these shares needn't show which atom is held most loosely.", "At 600 K its phonons are strongly damped. Heat then also shifts their frequencies, which is left out, and can change the value by a third or more.", "A separate calculation of its harmonic spectrum, by frozen waves, found no imaginary mode at its own wavevectors."]}, "run_times": {"this_property": ["Drawing of randomly displaced supercells: 1 s on 4 vCPUs (Intel Xeon).", "r²SCAN+rVV10 single point, 70 runs: from 6 s (24 atoms, 12 k-points) to 16 s (30 atoms, 30 k-points) on 16 vCPUs (AMD EPYC), summing to 11 min.", "r²SCAN+rVV10 single point, 26 runs: from 14 s (18 atoms, 16 k-points) to 20 s (24 atoms, 8 k-points) on 4 vCPUs (AMD EPYC), summing to 7.1 min.", "r²SCAN DFPT permittivity and Born charges with their ground state (6 atoms, 147 k-points, 605-point k-mesh for the density and further k-points of its own for the field's response): 2.3 min on 4 vCPUs (AMD EPYC).", "phono3py and FourPhonon, phonon Boltzmann transport with three-phonon scattering and randomly sampled four-phonon processes, after a fit of force constants to given forces (6 atoms, 2,023 three-phonon q-points): 2.3 min on 16 vCPUs (Intel Xeon).", "Together these used 4.1 vCPU-hours."]}}